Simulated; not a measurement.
{"formula": "MnIr2Al8", "space_group": "Immm", "property": "relaxed structure and formation energy", "method": {"name": "r²SCAN", "program": "dft", "known_error": "On magnetic metals in our tests, it missed measured formation enthalpies by 0.08 eV per atom and volumes by 2% on average. Its competing phases and elements may have used any of our builds. Put on one zero, their energies agreed within 0.13 meV per atom in nine of ten, but about one magnetic run in fifty ended in another state."}, "notes": ["A learned potential took the relaxation's first steps, and DFT finished it. No distortion of lower symmetry was looked for, except any that an order of spins or orbitals brings, so the crystal may be unstable against one.", "The values with spin–orbit coupling rest on a further run, with no atom moved and the spins started along c. All the others leave it out.", "The hull is built from a list of measured and predicted phases of these elements, in the same method. Most of those were relaxed by a learned potential and then loosely by DFT, which in a few left the potential's cell as it was.", "In our tests the cohesive energies of 22 transition metals missed by 0.4 eV per atom on average, and a compound carries its elements' errors in proportion.", "The states at the Fermi level are averaged over about 0.1 eV.", "A label such as Al1 counts that element's sites, in the structure's order.", "The formation energy is relative to antiferromagnetic δ-Mn (lower in r²SCAN than its usual form), fcc Ir and fcc Al.", "Our list of phases has no other structure of this formula, so none was compared.", "r²SCAN can give a metal moments that are too large, or that the real one lacks, and can choose the wrong order."], "structure": {"cell": {"a": 3.983, "b": 7.363, "c": 11.132}, "sites": [["Mn", "2a", 0, 0, 0], ["Ir", "4i", 0, 0, 0.3026], ["Al", "4h", 0, 0.1881, 0.5], ["Al", "4j", 0.5, 0, 0.148], ["Al", "8l", 0, 0.2768, 0.1585]], "relaxed_in": "r²SCAN", "before_relaxation": {"source": "a calculated one from the Alexandria database", "space_group": "Immm", "cell": {"a": 4.091, "b": 7.461, "c": 10.696}, "sites": [["Mn", "2a", 0, 0, 0], ["Ir", "4i", 0, 0, 0.2961], ["Al", "4h", 0, 0.1831, 0.5], ["Al", "4j", 0.5, 0, 0.1337], ["Al", "8l", 0, 0.2803, 0.158]]}}, "values": {"formation_energy_eV_per_atom": -0.582, "energy_above_hull_meV_per_atom": 29, "cohesive_energy_eV_per_atom": 4.78, "band_gap_eV": 0.0, "states_at_fermi_level_per_eV_per_atom": 0.15, "unenhanced_sommerfeld_coefficient_mJ_per_K2_per_mol_of_atoms": 0.35, "density_g_per_cm3": 6.66, "volume_Å3_per_atom": 14.84, "magnetic_order": "antiferromagnetic", "kind_of_order_is_decided_in_this_method": true, "net_moment_μB_per_formula_unit": 0.0, "formation_energy_with_spin_orbit_eV_per_atom": -0.575, "band_gap_with_spin_orbit_eV": 0.0, "states_at_fermi_level_with_spin_orbit_per_eV_per_atom": 0.15, "dimensions_of_bonding": 3, "is_polar": false, "nearest_neighbours_Å": {"Mn–Al": 2.58, "Ir–Al": 2.59}, "neighbours": {"Mn": "12 Al (4 at 2.58, 4 at 2.70 and 4 at 3.04 Å)", "Ir": "10 Al at 2.59 to 2.63 Å", "Al1": "2 Ir at 2.60 Å, 7 Al (4 at 2.67, 1 at 2.77 and 2 at 2.83 Å) and 2 Mn at 3.04 Å", "Al2": "2 Mn at 2.58 Å, 2 Ir at 2.63 Å and 8 Al (2 at 2.71, 2 at 2.83 and 4 at 2.85 Å) [cuboctahedron]", "Al3": "3 Ir (1 at 2.59 and 2 at 2.62 Å), 8 Al (7 at 2.67 to 2.88 and 1 at 3.29 Å) and 1 Mn at 2.70 Å"}, "shortest_distances_of_other_pairs_Å": {"Mn–Ir": 3.37, "Mn–Mn": 3.98, "Ir–Ir": 3.98}, "lowest_mixture_of_other_formulas": [{"formula": "IrAl3", "space_group": "P6_3/mmc", "share_of_atoms": 0.727, "formation_energy_eV_per_atom": -0.742, "structure_is_from": "the Materials Project"}, {"formula": "Mn3Al5", "space_group": "I4/mmm", "share_of_atoms": 0.194, "formation_energy_eV_per_atom": -0.283, "structure_is_from": "Alexandria"}, {"formula": "Mn3Al10", "space_group": "P6_3/mmc", "share_of_atoms": 0.079, "formation_energy_eV_per_atom": -0.214, "structure_is_from": "the Materials Project"}], "energy_above_that_mixture_meV_per_atom": 29}, "run_times": {"relaxation_and_ground_state": ["The learned potential PET-OMat, first guess at the structure, which DFT may not use (11 atoms): 11 s on 4 vCPUs (AMD EPYC).", "r²SCAN single point, 3 runs (11 atoms): from 8 s (300 k-points, light settings) to 14 s (288 k-points, spin-polarised, light settings) on 4 vCPUs (AMD EPYC), summing to 31 s.", "r²SCAN single point, 14 runs (spin-polarised): from 6 s (11 atoms, 360 k-points, light settings) to 19 s (22 atoms, 320 k-points) on 16 vCPUs, summing to 2.6 min.", "r²SCAN relaxation, 2 runs (spin-polarised): 14 s (11 atoms, 288 k-points, 6 steps) and 18 s (22 atoms, 144 k-points, 5 steps) on 16 vCPUs (AMD EPYC).", "r²SCAN single point with band energies (22 atoms, 320 k-points, bands at 232 k-points, spin-polarised): 44 s on 16 vCPUs (AMD EPYC).", "r²SCAN single point with density of states (22 atoms, 100 k-points, 800-point k-mesh for the density of states, spin-polarised): 30 s on 16 vCPUs (AMD EPYC).", "r²SCAN+SOC single point with density of states (22 atoms, 100 k-points, 800-point k-mesh for the density of states): 2.4 min on 16 vCPUs (Intel Xeon).", "Together these used 1.9 vCPU-hours."]}}